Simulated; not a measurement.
{"formula": "Y4RhAl3", "space_group": "Pmm2", "property": "orbital make-up of the electronic states", "method": {"name": "r²SCAN, with Löwdin's projections of the states", "program": "our DFT code", "known_error": "In our tests on 61 crystals, our DFT code and VASP agreed within 0.05 eV on a centre and 1 point on a share nine times in ten, but another choice of orbitals often changes a share by 10 to 60% of itself, and typically moves a centre by 0.1 eV, or by 0.3 for an early metal's d and 0.7 for a metal's p."}, "notes": ["Our DFT code projects the states on free atoms' orbitals, made orthogonal by Löwdin's method, and our own script averages over energy, so counts and shares are approximate.", "A shell's centre is the mean energy of the middle 80% of its filled states, over all its element's atoms, and its marks are the means around their 10% and 90% points. Its count includes its share of the bonds, so a formally empty shell has one too.", "Energies are from the Fermi level, and states are counted down to −12 eV, or −17 for Y 4d and Al 3p. A shell may have gaps between its marks, so its centre is a mean and needn't be a level. Weight in a distant band can pull a mark far out, and the centre too.", "Densities of states are of both spins, and are converged to about 5%, except beside narrow peaks and in dips. Those at the Fermi level are averaged over about 0.1 eV, so beside a steep edge they take in its tail.", "The rest of the states lies in shells that aren't named, such as most elements' outer s, or in no orbital, as between the atoms. Most metals' empty p shells aren't projected on, so their neighbours' counts and shares take in part of that weight.", "The d shell of Y is wide enough to take in part of the neighbours' states, so its weight in the filled states and at the Fermi level can be too high."], "caution": "The crystal's structure or ground state is in some doubt; see the notes after the results.", "structure": {"cell": {"a": 3.901, "b": 4.398, "c": 11.195}, "sites": [["Y", "1a", 0, 0, 0], ["Y", "1b", 0, 0.5, 0.3178], ["Y", "1c", 0.5, 0, 0.5316], ["Y", "1d", 0.5, 0.5, 0.8035], ["Rh", "1a", 0, 0, 0.7269], ["Al", "1b", 0, 0.5, 0.598], ["Al", "1c", 0.5, 0, 0.2301], ["Al", "1d", 0.5, 0.5, 0.0928]], "relaxed_in": "r²SCAN", "starting_structure": "a calculated one from the Alexandria database"}, "values": {"filled_shells": {"Y 4d": {"electrons_per_atom": 2.0, "centre_eV": -1.63, "lower_mark_eV": -4.4, "upper_mark_eV": -0.2}, "Rh 4d": {"electrons_per_atom": 8.4, "centre_eV": -2.42, "lower_mark_eV": -3.2, "upper_mark_eV": -1.3}, "Al 3p": {"electrons_per_atom": 2.3, "centre_eV": -2.0, "lower_mark_eV": -4.6, "upper_mark_eV": -0.4}}, "states_at_the_fermi_level_per_eV_per_atom": 0.74, "mean_states_per_eV_per_atom_in_ranges_from_the_fermi_level": {"−1.5 to 0 eV": 0.75, "−0.3 to 0 eV": 0.83, "0 to 0.3 eV": 0.65, "0 to 1.5 eV": 0.78}, "shares_at_the_fermi_level_percent": {"Y 4d": 59, "Al 3p": 22, "Rh 4d": 6, "the rest": 12}, "states_at_the_fermi_level_per_eV_per_atom_of_its_element": {"Y 4d": 0.89, "Rh 4d": 0.37, "Al 3p": 0.44}}, "ground_state": {"method": "r²SCAN", "program": "our DFT code", "energy_above_hull_meV_per_atom": 57, "magnetic_order": "ferromagnetic", "kind_of_order_is_decided_in_this_method": false}, "notes_on_the_results": {"notes": ["Within 1.5 eV of the Fermi level the density of states, per eV and atom and averaged over about 0.1 eV, is highest (0.98) at +0.65 eV. Within 1.5 eV of the Fermi level it is lowest (0.59) at −0.95 eV.", "The remaining notes are on the crystal's structure and ground state.", "The magnetic order is undecided, since a rougher run with opposed spins, which are slight within the atomic spheres, ended near or below parallel spins and wasn't followed up. DFT often gives a metal weak moments that the real one lacks, so this one's may not be real."]}, "run_times": {"this_property": ["Our DFT code, r²SCAN single point with density of states, 2 runs (8 atoms, 1,530-point k-mesh for the density of states, spin-polarised): 73 s (288 k-points) and 2.1 min (840 k-points) on 16 vCPUs (AMD EPYC)."]}}